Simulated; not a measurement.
{"formula": "C6H10N3O6PZn", "space_group": "P-1", "property": "Seebeck coefficient against doping and temperature", "of": {"carriers": "electrons"}, "method": {"name": "Boltzmann equation at a constant relaxation time, on r²SCAN's bands with spin–orbit coupling and without rVV10", "program": "The DFT code and BoltzTraP2 26.3.1", "known_error": "In our only tests with gaps over 1 eV in r²SCAN, on three oxides and TiCoSb, whose gaps reach 2.2 eV, it fell short of all 14 measured coefficients, typically by a third. Our checks add no k-points between the lines that a note describes, so a value can occasionally be off by several times what they show, above all where many bands cross near an edge, as in a supercell."}, "notes": ["Each mass is that of one parabolic band with as many electrons and the same conductivity or Seebeck coefficient.", "The values without an axis are for grains of all orientations side by side. In so low a symmetry the axes are the conductivity's principal ones, which are found anew at each doping and temperature.", "While one sign of carrier conducts, the coefficient depends on how the relaxation time changes with energy, and not on its length. The second set of values has scattering in proportion to the density of states, which in doped crystals missed measurements by more, nearly always falling short, and sometimes had the wrong sign.", "The highest power factor is sought among the dopings of 10¹⁷ to 10²¹ per cm³ that give the coefficient the carriers' own sign, and leave the Fermi level within 0.5 eV of the gap.", "Doping only moves the Fermi level in the static crystal's bands, which is crude at 10²¹ per cm³. Phonon drag and polarons are left out, and whether the crystal can be so doped or so heated isn't calculated.", "The remaining notes are on the crystal's structure and ground state.", "The gap in r²SCAN+rVV10 is typically 20 to 30% too narrow, by our tests."], "caution": "Some of these results are doubtful; see the notes after them.", "structure": {"cell": {"a": 5.157, "b": 9.451, "c": 10.668, "alpha": 86.48, "beta": 84.1, "gamma": 76.11}, "sites": [["Zn", "2i", 0.2008, 0.1877, 0.4551], ["C", "2i", 0.0746, 0.529, 0.6587], ["C", "2i", 0.1852, 0.5198, 0.1765], ["C", "2i", 0.3078, 0.3902, 0.2328], ["C", "2i", 0.4253, 0.8554, 0.8476], ["C", "2i", 0.4228, 0.7069, 0.7975], ["C", "2i", 0.49, 0.1615, 0.0181], ["P", "2i", 0.2845, 0.8625, 0.3942], ["O", "2i", 0.0672, 0.7766, 0.4042], ["O", "2i", 0.1609, 0.024, 0.3609], ["O", "2i", 0.25, 0.1683, 1.002], ["O", "2i", 0.3263, 0.8284, 0.0676], ["O", "2i", 0.4313, 0.8432, 0.5127], ["O", "2i", 0.499, 0.8021, 0.2814], ["N", "2i", 0.0554, 0.4328, 0.7542], ["N", "2i", 0.1409, 0.3609, 0.3361], ["N", "2i", 0.1484, 0.9491, 0.8473], ["H", "2i", 0.0119, 0.9027, 0.9042], ["H", "2i", 0.0801, 0.9625, 0.7579], ["H", "2i", 0.1413, 0.0498, 0.8813], ["H", "2i", 0.1884, 0.334, 0.7608], ["H", "2i", 0.2426, 0.5173, 0.5878], ["H", "2i", 0.2493, 0.5841, 0.0979], ["H", "2i", 0.3029, 0.6517, 0.8656], ["H", "2i", 0.3209, 0.7296, 0.711], ["H", "2i", 0.4231, 0.8127, 0.1944], ["H", "2i", 0.4421, 0.0911, 0.214]], "relaxed_in": "r²SCAN+rVV10", "starting_structure": "a measured one from the Crystallography Open Database"}, "values": {"net_doping_per_cm3": [1e+18, 1e+19, 1e+20, 1e+21], "seebeck_coefficient_microvolt_per_K": {"300 K": [-704, -506, -308, -116], "600 K": [-760, -561, -363, -163], "900 K": [-788, -589, -390, -190]}, "seebeck_coefficient_with_scattering_by_density_of_states_microvolt_per_K": {"300 K": [-652, -454, -258, -79], "600 K": [-738, -539, -342, -151], "900 K": [-793, -594, -397, -206]}, "seebeck_coefficient_by_axis_microvolt_per_K": {"best conducting": {"300 K": [-708, -509, -312, -118], "600 K": [-763, -564, -366, -167], "900 K": [-788, -590, -391, -191]}, "second": {"300 K": [-699, -500, -303, -107], "600 K": [-749, -551, -352, -151], "900 K": [-777, -579, -380, -179]}, "third": {"300 K": [-702, -503, -307, -124], "600 K": [-768, -569, -371, -174], "900 K": [-806, -608, -410, -213]}}, "conductivity_over_relaxation_time_1e18_per_ohm_m_s": {"300 K": [0.0032, 0.032, 0.31, 2.4], "600 K": [0.0018, 0.018, 0.17, 1.5], "900 K": [0.0013, 0.013, 0.12, 1.1]}, "conductivity_over_relaxation_time_by_axis_1e18_per_ohm_m_s": {"best conducting": {"300 K": [0.0057, 0.056, 0.55, 4.3], "600 K": [0.0032, 0.032, 0.32, 2.7], "900 K": [0.0023, 0.023, 0.23, 2.0]}, "second": {"300 K": [0.0029, 0.028, 0.28, 2.1], "600 K": [0.0015, 0.015, 0.15, 1.2], "900 K": [0.001, 0.0099, 0.098, 0.85]}, "third": {"300 K": [0.0011, 0.011, 0.1, 0.77], "600 K": [0.00061, 0.0061, 0.06, 0.52], "900 K": [0.00046, 0.0046, 0.045, 0.41]}}, "fermi_level_above_the_conduction_band_bottom_eV": {"300 K": [-0.16, -0.1, -0.04, 0.03], "600 K": [-0.38, -0.26, -0.14, -0.01], "900 K": [-0.61, -0.43, -0.25, -0.06]}, "conductivity_mass_in_electron_masses": {"300 K": [8.8, 8.8, 9.1, 12], "600 K": [16, 16, 16, 19], "900 K": [23, 23, 23, 26]}, "seebeck_mass_in_electron_masses": {"300 K": [5.1, 5.1, 5.1, 4.3], "600 K": [3.9, 3.9, 3.9, 3.5], "900 K": [3.2, 3.2, 3.2, 2.9]}, "highest_power_factor_over_relaxation_time_1e10_W_per_m_K2_s": {"300 K": 4.1, "600 K": 4.1, "900 K": 4.0}, "doping_at_that_power_factor_per_cm3": {"300 K": 4e+20, "600 K": 7e+20, "900 K": 9e+20}, "seebeck_coefficient_at_that_power_factor_microvolt_per_K": {"300 K": -192, "600 K": -197, "900 K": -197}, "gap_of_these_bands_eV": 5.04}, "ground_state": {"method": "r²SCAN+rVV10", "program": "dft", "energy_above_hull_meV_per_atom": 120, "magnetic_order": "none"}, "notes_on_the_results": {"notes": ["The electrons are so heavy that they may hop rather than move in bands, which the calculation assumes.", "The bands have a gap of 5.04 eV, against a gap of 5.04 eV without spin–orbit coupling.", "Within 0.3 eV of their bottom, the conduction bands have minima at the zone-boundary point k = (0, 0.5, 0) (one valley), at the zone-boundary point k = (0.5, 0, 0) (one valley, 0.10 eV higher), at Γ (one valley, 0.11 eV higher) and at the zone-boundary point k = (0, 0, 0.5) (one valley, 0.24 eV higher). Here k is in the reciprocal axes of the conventional cell. Valleys with a barrier of under 15 meV between them count as one. Where two bands cross, the interpolation can make the crossing look like a valley.", "The sums count the calculated bands' states within 1.2 eV of the band edges, with BoltzTraP2's limit on the Fermi function's argument (fd._FD_XMAX) set to 60. For the second set, our script finds the mean squared velocity at each energy in bins of 0.005 meV, on up to eight randomly shifted k-meshes.", "BoltzTraP2 interpolated the bands from 170 k-points that symmetry leaves distinct, and misses further points near the edges by about 1 meV. The crystal's lattice planes lie up to 10.6 Å apart, so each k-point near a band edge was put on a line of 12 across the zone, at right angles to those planes. As a check, the sums were repeated with lines of half as many, and with a Fourier series that is smoother from one line to the next, each time with other random shifts. That changes the given tables of Seebeck coefficients and conductivities by 5% or less, with a coefficient's size taken as at least 86 μV/K and at most 500."]}, "run_times": {"this_property": ["r²SCAN single point, 2 runs (54 atoms): 11 s (24 k-points) and 24 s (84 k-points) on 16 vCPUs (AMD EPYC).", "r²SCAN single point with band energies, 2 runs (54 atoms, 24 k-points): 12 s (bands at 14 k-points) and 29 s (bands at 81 k-points) on 16 vCPUs (AMD EPYC).", "r²SCAN+SOC single point with band energies, 2 runs (54 atoms, 24 k-points): 67 s (bands at 36 k-points) and 75 s (bands at 43 k-points) on 16 vCPUs (Intel Xeon).", "r²SCAN+SOC single point with band energies (54 atoms, 24 k-points, bands at 133 k-points): 5.0 min on 16 vCPUs (Intel Xeon).", "BoltzTraP2, band interpolation and Boltzmann transport, 3 runs (54 atoms, 19 bands): from 20 s (86 irreducible k-points) to 27 s (170 irreducible k-points) on 4 vCPUs (AMD EPYC), summing to 71 s.", "BoltzTraP2, band interpolation and search for valleys (54 atoms, 19 bands, 43 irreducible k-points): 2 s on 4 vCPUs (AMD EPYC).", "Together these used 2.4 vCPU-hours."]}}